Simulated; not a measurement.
{"formula": "C4H5ErN2O7S", "space_group": "P2_1/c", "property": "electric field gradients and quadrupole couplings", "method": {"name": "r²SCAN+rVV10", "program": "our DFT code", "known_error": "In our tests on 74 crystals, 83 quadrupole couplings of various elements lay typically 10% from the measured ones, and within 25% four times in five, though small ones can be far off."}, "notes": ["The gradients are for atoms at rest. Vzz is the tensor's principal value of largest size. A coupling is the size of eQVzz/h, for the isotope's tabulated quadrupole moment Q (Stone, IAEA, INDC(NDS)-0833, 2021). A site's number counts its element's sites in the structure's order.", "Our tests had no ²H, and no ¹⁴N in a molecule. Where water or a CH₃, NH₃ or NH₄ group turns, a measured coupling is an average, and can be far smaller.", "Any hyperfine field from the 4f moments of Er is left out.", "The remaining notes are on the crystal's structure and ground state.", "Er is calculated as trivalent, with its 4f electrons held in the core, so their moment and levels are left out. Its PAW file is pslibrary's, regenerated with an added f projector that was set by agreement with VASP.", "The gap in r²SCAN+rVV10 is usually too narrow, but the 4f levels that are left out, above all Pr's and Tb's, can really lie inside a wide gap, and make the real one narrower still."], "caution": "Some of these results are doubtful; see the notes after them.", "values": {"sites": {"Er": {"Vzz_1e21_V_per_m2": null}, "C1": {"Vzz_1e21_V_per_m2": 3.65, "asymmetry": 0.41}, "C2": {"Vzz_1e21_V_per_m2": -1.36, "asymmetry": 0.44}, "C3": {"Vzz_1e21_V_per_m2": -2.28, "asymmetry": 0.14}, "C4": {"Vzz_1e21_V_per_m2": -2.61, "asymmetry": 0.02}, "O1": {"Vzz_1e21_V_per_m2": -13.4, "asymmetry": 0.74, "isotope": "17O", "quadrupole_coupling_size_MHz": 8.29, "highest_NQR_line_MHz": 2.29}, "O2": {"Vzz_1e21_V_per_m2": 13.5, "asymmetry": 0.24, "isotope": "17O", "quadrupole_coupling_size_MHz": 8.34, "highest_NQR_line_MHz": 2.47}, "O3": {"Vzz_1e21_V_per_m2": 13.6, "asymmetry": 0.09, "isotope": "17O", "quadrupole_coupling_size_MHz": 8.39, "highest_NQR_line_MHz": 2.51}, "O4": {"Vzz_1e21_V_per_m2": -11.2, "asymmetry": 0.89, "isotope": "17O", "quadrupole_coupling_size_MHz": 6.94, "highest_NQR_line_MHz": 1.87}, "O5": {"Vzz_1e21_V_per_m2": 12.9, "asymmetry": 0.18, "isotope": "17O", "quadrupole_coupling_size_MHz": 8.01, "highest_NQR_line_MHz": 2.39}, "O6": {"Vzz_1e21_V_per_m2": 13.1, "asymmetry": 0.14, "isotope": "17O", "quadrupole_coupling_size_MHz": 8.11, "highest_NQR_line_MHz": 2.42}, "O7": {"Vzz_1e21_V_per_m2": -12.7, "asymmetry": 0.71, "isotope": "17O", "quadrupole_coupling_size_MHz": 7.87, "highest_NQR_line_MHz": 2.18}, "N1": {"Vzz_1e21_V_per_m2": -6.36, "asymmetry": 0.2, "Vzz_axis": "at 51° to its shortest bond (to C)", "isotope": "14N", "quadrupole_coupling_size_MHz": 3.14, "highest_NQR_line_MHz": 2.51}, "N2": {"Vzz_1e21_V_per_m2": -3.8, "asymmetry": 0.38, "Vzz_axis": "at 89° to the line to its nearest atom, an H", "isotope": "14N", "quadrupole_coupling_size_MHz": 1.88, "highest_NQR_line_MHz": 1.59}, "H1": {"Vzz_1e21_V_per_m2": 3.25, "asymmetry": 0.15, "isotope": "2H", "quadrupole_coupling_size_MHz": 0.225, "highest_NQR_line_MHz": 0.177}, "H2": {"Vzz_1e21_V_per_m2": 3.62, "asymmetry": 0.13, "isotope": "2H", "quadrupole_coupling_size_MHz": 0.25, "highest_NQR_line_MHz": 0.196}, "H3": {"Vzz_1e21_V_per_m2": 3.46, "asymmetry": 0.09, "isotope": "2H", "quadrupole_coupling_size_MHz": 0.239, "highest_NQR_line_MHz": 0.185}, "H4": {"Vzz_1e21_V_per_m2": 2.95, "asymmetry": 0.09, "isotope": "2H", "quadrupole_coupling_size_MHz": 0.204, "highest_NQR_line_MHz": 0.157}, "H5": {"Vzz_1e21_V_per_m2": 3.07, "asymmetry": 0.06, "isotope": "2H", "quadrupole_coupling_size_MHz": 0.212, "highest_NQR_line_MHz": 0.162}, "S": {"Vzz_1e21_V_per_m2": -2.0, "asymmetry": 0.97, "isotope": "33S", "quadrupole_coupling_size_MHz": 3.36, "highest_NQR_line_MHz": 1.92}}}, "structure": {"cell": {"a": 11.023, "b": 6.361, "c": 11.926, "beta": 107.62}, "sites": [["Er", "4e", 0.1593, 0.1363, 0.1053], ["C", "4e", 0.2728, 0.2241, 0.8905], ["C", "4e", 0.3878, 0.2344, 0.9917], ["C", "4e", 0.4869, 0.2292, 0.1774], ["C", "4e", 0.4855, 0.7382, 0.9969], ["O", "4e", 0.043, 0.0234, 0.2235], ["O", "4e", 0.0494, 0.679, 0.5096], ["O", "4e", 0.1329, 0.012, 0.6004], ["O", "4e", 0.174, 0.1564, 0.9133], ["O", "4e", 0.1997, 0.6238, 0.9387], ["O", "4e", 0.2613, 0.6946, 0.6279], ["O", "4e", 0.2773, 0.2185, 0.2912], ["N", "4e", 0.3725, 0.214, 0.1014], ["N", "4e", 0.425, 0.7434, 0.8792], ["H", "4e", 0.0355, 0.0576, 0.8114], ["H", "4e", 0.0831, 0.5258, 0.8037], ["H", "4e", 0.3302, 0.7236, 0.8414], ["H", "4e", 0.4324, 0.7197, 0.0584], ["H", "4e", 0.4904, 0.7228, 0.2286], ["S", "4e", 0.1624, 0.6768, 0.0423]], "relaxed_in": "r²SCAN+rVV10", "starting_structure": "a measured one from the Crystallography Open Database"}, "ground_state": {"method": "r²SCAN+rVV10", "program": "our DFT code", "energy_above_hull_meV_per_atom": 89, "magnetic_order_without_4f_moments": "none"}, "notes_on_the_results": {"notes": ["In 10²¹ V/m², Vzz comes out as +8.13 (asymmetry 0.67) at Er. That isn't given as a value, since the 4f electrons are frozen as a round shell, which leaves out their own gradient.", "By Löwdin's projections, N1's p orbital along the axis of Vzz holds 1.51 electrons, and the two across it 1.21 each on average; N2's p orbital along the axis of Vzz holds 1.47 electrons, and the two across it 1.25 each on average. These counts move charge from anions to cations, so they compare only between sites with like neighbours, and to about 0.03 electron. In our tests such counts followed large changes of a gradient, but not always those of about 10%.", "Where the asymmetry is near 1, Vzz's sign and axis say little."]}, "run_times": {"this_property": ["Our DFT code, r²SCAN+rVV10 single point with electric field gradients (80 atoms, 54 k-points): 52 s on 16 vCPUs (AMD EPYC).", "Our DFT code, r²SCAN+rVV10 single point (80 atoms, 54 k-points): 67 s on 16 vCPUs (AMD EPYC).", "Together these used 32 vCPU-minutes."]}}